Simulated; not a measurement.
{"formula": "SrNpVO6", "space_group": "P312", "property": "magnetic ground state among collinear orders", "method": {"name": "r²SCAN", "program": "dft", "known_error": "On compounds of Ce, Yb and the actinides in our tests, it told rightly whether a magnet has a net moment or is an antiferromagnet in 29 of 41, and gave moments to 30 of 43 that have no magnetic order."}, "notes": ["The moments are spins alone, and a site's is that within a sphere whose radius is about 0.4 of its atom's shortest bond.", "The values with spin–orbit coupling rest on a further run, with no atom moved and the spins started along c. All the others leave it out. A small change in an actinide's spin doesn't show that the coupling matters little.", "A partly filled 5f shell has several states in r²SCAN, and a calculation can end in one that is up to 0.1 eV per atom above the lowest, with another gap and another ranking of the magnetic orders.", "The moments on neptunium are the spins alone, without the orbital moment, which opposes the spin and is usually as large or larger. The real moments on neptunium, and their order, may be quite different, or they may vanish.", "r²SCAN puts the filled 5f levels of neptunium too high and the empty ones too low, so the real gap may be much wider than r²SCAN's, as it was by 1.5 to 2 eV in our tests of three dioxides."], "caution": "Some of these results are doubtful; see the notes after them.", "values": {"magnetic_order": "ferromagnetic", "kind_of_order_is_decided_in_this_method": false, "net_moment_μB_per_formula_unit": 2.0, "magnetisation_T": 0.18, "site_moments_μB": {"Np": 1.21, "V": 0.69, "O": -0.06}, "with_spin_orbit": {"sizes_of_spin_moments_μB": {"Np": 1.1, "V": 0.69}, "net_spin_moment_μB_per_formula_unit": 1.92}, "without_it_on_the_same_k_points": {"sizes_of_spin_moments_μB": {"Np": 1.21, "V": 0.69}, "net_spin_moment_μB_per_formula_unit": 2.0}, "list_of_orders": [{"order": "spins opposed in none of the Np–V pairs at 3.09 Å, all of the Np–Np pairs at 5.29 Å and none of the Np–V pairs at 6.17 Å", "energy_meV_per_magnetic_atom": -0.1}, {"order": "parallel spins", "energy_meV_per_magnetic_atom": 0}, {"order": "spins opposed in 1/3 of the Np–V pairs at 3.09 Å, all of the Np–Np pairs at 5.29 Å and 2/3 of the Np–V pairs at 6.17 Å", "energy_meV_per_magnetic_atom": 13.9}, {"order": "Np opposed to V (spins opposed in all of the Np–V pairs at 3.09 Å, none of the Np–Np pairs at 5.29 Å and all of the Np–V pairs at 6.17 Å) (0.8 μB on Np)", "energy_meV_per_magnetic_atom": 40}]}, "structure": {"cell": {"a": 5.346, "c": 5.286}, "sites": [["Sr", "1a", 0, 0, 0], ["Np", "1d", "1/3", "2/3", 0.5], ["V", "1f", "2/3", "1/3", 0.5], ["O", "6l", 0.3824, 0.0189, 0.298]], "relaxed_in": "r²SCAN", "starting_structure": "a calculated one from the Alexandria database"}, "ground_state": {"method": "r²SCAN", "program": "dft", "energy_above_hull_meV_per_atom": 124}, "notes_on_the_results": {"notes": ["By their coarse meshes of k-points, the list's energies can be several meV off.", "The magnetic order is undecided, since the lowest states are too close to rank with confidence. One of them has opposed spins and no net moment, and the values are for another.", "This is the lowest state found from ten collinear starts. The list's distances and energies, per Np or V atom, are from rougher runs with fewer k-points, on the structure relaxed from parallel spins. With the full k-points, and relaxed only where that promised a gain, the best other state lies within 0.1 meV per Np or V atom of it. The gap depends on the order: in r²SCAN and on the same k-points, another state, with opposed spins and no net moment, has a gap that is 0.10 eV wider. The list leaves out further states, from +14.2 up."]}}